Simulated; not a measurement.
{"material": "amorphous Ti₀.₈Sc₀.₂O₁.₉ on InAs", "family": "amorphous insulators on silicon, germanium and other cubic channels", "design": {"channel": "InAs", "host": "Ti", "guest": "Sc", "share": 0.2, "nitrogen": 0}, "what": "one cell of amorphous Ti₀.₈Sc₀.₂O₁.₉", "formula": "Sc8Ti32O76", "method": "Quenched from the melt with the learned potential PET-MAD, which also gave the vibrations, and relaxed with its cell in r²SCAN (our DFT code). The gap with vibrations is from one snapshot, so its difference from the gap at rest is noisy. A gap is at Γ. It passes over one filled level for every 20 anions, and up to as many empty ones that are spread over fewer than ten atoms. Our DFT code is version 0.2.0, and VASP is version 6.6.1, in our patched build r10. PET-MAD gives forces in two ways, as the gradient of its energy and by a quicker direct prediction, which needn't agree with it. This cell was quenched with the gradient, and the glasses in the method's own check against measurements with the direct forces. The optical permittivity is from r²SCAN in VASP.", "check_against_measurements": {"summary": "This method failed its check, against internal photoemission from one group on 12 channels and photoemission from seven groups on silicon. Between channels, a change in the insulator's conduction edge over the channel's valence edge was 0.68 eV off (root mean square), where 0.5 was allowed and predicting no change gives 0.70. A change of insulator was 0.69 eV off for electrons, against 0.64, and 0.87 for holes, against 0.92. Without silica, both were about twice as far off as predicting no change. Against internal photoemission, the conduction edges of insulators other than silica lay 0.5 eV too low on silicon, on average, and 0.5 eV too high on germanium. Barriers for holes were 0.7 eV too high on average, and Al₂O₃'s and HfO₂'s on silicon 0.9 to 2.3 eV too high. Nine of the alloy channels weren't compared, SiGe among them. The channel's gap, which the barrier for electrons subtracts, is unchecked, as are the density, the permittivity and the bonds.", "properties": {}}, "caveats": ["By our own rule, a cell is partly crystallised if its cations' strongest Bragg peak is over half a perfect crystal's. Glassy ones have 0.15 to 0.4 of it, and some lie between.", "The hybrid's gaps of these glasses can miss those of real films by about 2 eV either way. Silica's is 9.9 eV against a measured 8.9 (Afanas'ev and Stesmans, 2000)."], "quench_ps": 13.8, "partly_crystallised": false, "density_g_cm3": 3.43, "optical_permittivity_zz": 4.619, "gap_ev": {"r2scan": 3.275, "hse06": 4.475, "dielectric_dependent_pbe0": 4.918, "dielectric_dependent_pbe0_with_vibrations": 4.728}, "cations": {"Sc": {"anions_around": 6.125, "median_bond_angstrom": 2.128}, "Ti": {"anions_around": 5.469, "median_bond_angstrom": 1.936}}, "largest_force_left_ev_angstrom": 0.045, "structure_from_learned_potential": {"lattice_angstrom": [[11.459, 0.0, 0.0], [0.0, 11.459, 0.0], [0.0, 0.0, 11.459]], "sites_fractional": [["Sc", 0.3132, 0.5567, 0.9902], ["O", 0.7398, 0.4816, 0.809], ["O", 0.72, 0.3409, 0.3864], ["O", 0.5272, 0.7366, 0.451], ["O", 0.4166, 0.0023, 0.5098], ["O", 0.5747, 0.3223, 0.5723], ["Ti", 0.571, 0.8693, 0.005], ["Sc", 0.7432, 0.6197, 0.0852], ["O", 0.2869, 0.7866, 0.5848], ["Ti", 0.9709, 0.8159, 0.2278], ["O", 0.545, 0.0105, 0.9347], ["O", 0.8659, 0.1281, 0.3673], ["Ti", 0.1029, 0.3667, 0.8642], ["Ti", 0.337, 0.5076, 0.7228], ["O", 0.3391, 0.5979, 0.1633], ["O", 0.1288, 0.2244, 0.7952], ["O", 0.6775, 0.0566, 0.7629], ["Ti", 0.0543, 0.5416, 0.6478], ["O", 0.4493, 0.5149, 0.361], ["O", 0.2387, 0.113, 0.6374], ["Ti", 0.6794, 0.7333, 0.3211], ["Sc", 0.7493, 0.3451, 0.2028], ["O", 0.8222, 0.5053, 0.2236], ["O", 0.5532, 0.0221, 0.3181], ["Sc", 0.8415, 0.225, 0.5128], ["Ti", 0.4245, 0.2699, 0.0496], ["O", 0.5869, 0.8897, 0.6257], ["O", 0.3269, 0.3243, 0.171], ["O", 0.1231, 0.5014, 0.2551], ["O", 0.1304, 0.9297, 0.6858], ["O", 0.1347, 0.8277, 0.2332], ["O", 0.4609, 0.4386, 0.017], ["O", 0.4792, 0.1259, 0.119], ["O", 0.3368, 0.3614, 0.6844], ["Ti", 0.0759, 0.1002, 0.6873], ["Ti", 0.2864, 0.9643, 0.5924], ["O", 0.9355, 0.3484, 0.4204], ["O", 0.9539, 0.8199, 0.3879], ["O", 0.9508, 0.053, 0.7841], ["Ti", 0.3017, 0.245, 0.3038], ["Ti", 0.5502, 0.383, 0.4097], ["O", 0.1636, 0.6384, 0.0425], ["Ti", 0.8001, 0.4769, 0.4512], ["O", 0.4198, 0.2832, 0.3989], ["O", 0.9058, 0.5874, 0.9925], ["O", 0.0794, 0.7507, 0.8495], ["Ti", 0.6214, 0.1894, 0.6731], ["Sc", 0.7408, 0.0319, 0.2877], ["O", 0.1917, 0.6023, 0.7094], ["O", 0.0248, 0.3917, 0.9953], ["Sc", 0.9805, 0.4789, 0.1484], ["Ti", 0.1951, 0.9665, 0.3105], ["Ti", 0.605, 0.415, 0.914], ["Ti", 0.5196, 0.97, 0.7707], ["O", 0.4527, 0.8634, 0.1032], ["Ti", 0.0265, 0.7015, 0.9885], ["O", 0.7656, 0.6553, 0.4354], ["O", 0.345, 0.8872, 0.3015], ["Ti", 0.8216, 0.1278, 0.8157], ["Ti", 0.9115, 0.7275, 0.5041], ["Ti", 0.188, 0.6493, 0.2278], ["O", 0.7129, 0.1716, 0.1771], ["Ti", 0.6403, 0.4512, 0.6567], ["O", 0.5888, 0.2618, 0.9872], ["O", 0.6544, 0.1081, 0.5171], ["O", 0.6913, 0.8778, 0.3979], ["O", 0.0766, 0.072, 0.2568], ["O", 0.5956, 0.6388, 0.2074], ["O", 0.7922, 0.7467, 0.216], ["O", 0.5447, 0.8133, 0.8487], ["O", 0.7999, 0.4261, 0.5974], ["O", 0.7906, 0.21, 0.6759], ["O", 0.2382, 0.4463, 0.8757], ["O", 0.0315, 0.7157, 0.6184], ["O", 0.6271, 0.6467, 0.6821], ["O", 0.6302, 0.5062, 0.4958], ["Ti", 0.1504, 0.7745, 0.7055], ["O", 0.4779, 0.1285, 0.7193], ["O", 0.619, 0.3144, 0.7805], ["Ti", 0.6309, 0.1187, 0.0514], ["Ti", 0.5372, 0.6528, 0.827], ["O", 0.7268, 0.7935, 0.0004], ["O", 0.5105, 0.4905, 0.7739], ["O", 0.8085, 0.7931, 0.6021], ["O", 0.006, 0.6648, 0.1862], ["O", 0.6049, 0.5999, 0.9569], ["O", 0.7382, 0.4298, 0.0249], ["O", 0.3869, 0.575, 0.5858], ["O", 0.3774, 0.6392, 0.852], ["O", 0.9588, 0.5613, 0.4904], ["O", 0.1498, 0.2752, 0.354], ["O", 0.8597, 0.2769, 0.882], ["O", 0.342, 0.224, 0.9332], ["O", 0.9373, 0.2986, 0.1934], ["Ti", 0.5681, 0.9837, 0.4787], ["Ti", 0.8597, 0.4305, 0.8982], ["O", 0.3715, 0.9376, 0.74], ["O", 0.3056, 0.0904, 0.2592], ["O", 0.8723, 0.9551, 0.1994], ["O", 0.7849, 0.0573, 0.9698], ["Ti", 0.4344, 0.9827, 0.2196], ["O", 0.9993, 0.1577, 0.571], ["Ti", 0.9981, 0.2006, 0.3021], ["Ti", 0.6549, 0.7557, 0.5725], ["Ti", 0.3701, 0.6887, 0.4815], ["Sc", 0.0849, 0.4311, 0.4143], ["O", 0.5721, 0.3886, 0.2332], ["O", 0.9944, 0.4632, 0.7807], ["O", 0.9613, 0.8386, 0.0436], ["O", 0.181, 0.9663, 0.4603], ["Sc", 0.3219, 0.2098, 0.7575], ["O", 0.661, 0.9594, 0.1239], ["O", 0.2495, 0.6596, 0.3736], ["Ti", 0.48, 0.5231, 0.2112], ["Ti", 0.8154, 0.9211, 0.0509], ["O", 0.1331, 0.434, 0.5771]]}, "structure_after_r2scan": {"lattice_angstrom": [[11.317, 0.235, 0.013], [0.235, 11.419, -0.045], [0.013, -0.045, 11.646]], "sites_fractional": [["Sc", 0.3096, 0.5613, 0.992], ["O", 0.7373, 0.4846, 0.8113], ["O", 0.7183, 0.3485, 0.3855], ["O", 0.5253, 0.7332, 0.4575], ["O", 0.4168, 0.0028, 0.5066], ["O", 0.5764, 0.3298, 0.5731], ["Ti", 0.5693, 0.8737, 0.999], ["Sc", 0.7403, 0.6216, 0.082], ["O", 0.2926, 0.7805, 0.5903], ["Ti", 0.9723, 0.8151, 0.2348], ["O", 0.5467, 0.0154, 0.9296], ["O", 0.8649, 0.1325, 0.3635], ["Ti", 0.1072, 0.3657, 0.8659], ["Ti", 0.3378, 0.5012, 0.7276], ["O", 0.3353, 0.5992, 0.1653], ["O", 0.1271, 0.2235, 0.7903], ["O", 0.6806, 0.0547, 0.7601], ["Ti", 0.0529, 0.5371, 0.6487], ["O", 0.4517, 0.53, 0.37], ["O", 0.2361, 0.1116, 0.6305], ["Ti", 0.6834, 0.7374, 0.3181], ["Sc", 0.7529, 0.3491, 0.2021], ["O", 0.8212, 0.5084, 0.2092], ["O", 0.5539, 0.0373, 0.3194], ["Sc", 0.8426, 0.2222, 0.5134], ["Ti", 0.417, 0.2718, 0.0427], ["O", 0.5886, 0.8909, 0.6213], ["O", 0.3214, 0.3216, 0.1673], ["O", 0.1283, 0.4922, 0.2608], ["O", 0.1332, 0.9282, 0.683], ["O", 0.1377, 0.8234, 0.2369], ["O", 0.4533, 0.4361, 0.0077], ["O", 0.4786, 0.13, 0.115], ["O", 0.3358, 0.3541, 0.6934], ["Ti", 0.0762, 0.0987, 0.684], ["Ti", 0.2909, 0.9593, 0.5918], ["O", 0.9342, 0.3473, 0.4215], ["O", 0.948, 0.8265, 0.3917], ["O", 0.9553, 0.0514, 0.7848], ["Ti", 0.3059, 0.2465, 0.3004], ["Ti", 0.5511, 0.3905, 0.4158], ["O", 0.1469, 0.625, 0.0495], ["Ti", 0.8014, 0.4763, 0.4594], ["O", 0.4252, 0.2925, 0.3926], ["O", 0.9033, 0.5881, 0.9938], ["O", 0.0816, 0.7471, 0.8432], ["Ti", 0.6236, 0.1934, 0.6698], ["Sc", 0.7399, 0.0399, 0.2851], ["O", 0.1921, 0.5959, 0.7052], ["O", 0.0235, 0.3875, 0.9941], ["Sc", 0.9878, 0.4812, 0.1478], ["Ti", 0.2038, 0.9613, 0.31], ["Ti", 0.6004, 0.4145, 0.9142], ["Ti", 0.5284, 0.9732, 0.768], ["O", 0.4485, 0.8719, 0.0933], ["Ti", 0.0238, 0.6976, 0.9757], ["O", 0.7694, 0.653, 0.427], ["O", 0.3585, 0.8864, 0.2954], ["Ti", 0.822, 0.1255, 0.8163], ["Ti", 0.9118, 0.7263, 0.5015], ["Ti", 0.1837, 0.6445, 0.2392], ["O", 0.714, 0.1766, 0.1721], ["Ti", 0.6427, 0.456, 0.6628], ["O", 0.5858, 0.2607, 0.9814], ["O", 0.6576, 0.1123, 0.5166], ["O", 0.6869, 0.8805, 0.3945], ["O", 0.0804, 0.0684, 0.2567], ["O", 0.5935, 0.6493, 0.2096], ["O", 0.7911, 0.7519, 0.2101], ["O", 0.5442, 0.8166, 0.8458], ["O", 0.8031, 0.4215, 0.6023], ["O", 0.7934, 0.2043, 0.6753], ["O", 0.2367, 0.4526, 0.8778], ["O", 0.0348, 0.7148, 0.6126], ["O", 0.6178, 0.6458, 0.6872], ["O", 0.6345, 0.514, 0.5047], ["Ti", 0.1532, 0.7708, 0.6991], ["O", 0.4829, 0.1322, 0.7157], ["O", 0.6221, 0.316, 0.779], ["Ti", 0.6321, 0.1207, 0.0492], ["Ti", 0.5282, 0.6559, 0.8324], ["O", 0.7263, 0.7935, 0.9988], ["O", 0.5073, 0.4925, 0.7792], ["O", 0.8041, 0.7798, 0.6021], ["O", 0.0044, 0.6597, 0.2147], ["O", 0.5949, 0.6034, 0.9621], ["O", 0.7349, 0.4276, 0.0216], ["O", 0.3902, 0.5626, 0.5888], ["O", 0.3676, 0.6472, 0.8553], ["O", 0.9582, 0.5576, 0.4951], ["O", 0.1528, 0.2699, 0.3553], ["O", 0.8581, 0.2742, 0.8805], ["O", 0.3316, 0.2243, 0.9306], ["O", 0.9419, 0.301, 0.1956], ["Ti", 0.5707, 0.9901, 0.4761], ["Ti", 0.8583, 0.4278, 0.9007], ["O", 0.3746, 0.9491, 0.7361], ["O", 0.3092, 0.0906, 0.2595], ["O", 0.8722, 0.957, 0.1984], ["O", 0.7855, 0.0515, 0.9697], ["Ti", 0.4424, 0.9871, 0.2161], ["O", 0.9998, 0.1516, 0.5656], ["Ti", 0.0009, 0.1995, 0.3022], ["Ti", 0.6471, 0.748, 0.574], ["Ti", 0.3735, 0.6743, 0.4846], ["Sc", 0.0851, 0.4267, 0.417], ["O", 0.5713, 0.4011, 0.2329], ["O", 0.9961, 0.4636, 0.7839], ["O", 0.9637, 0.829, 0.0487], ["O", 0.1876, 0.9574, 0.4564], ["Sc", 0.3185, 0.1981, 0.7572], ["O", 0.6556, 0.9624, 0.1241], ["O", 0.2442, 0.6552, 0.3829], ["Ti", 0.4814, 0.5366, 0.2207], ["Ti", 0.8148, 0.917, 0.0544], ["O", 0.1305, 0.4246, 0.5795]]}, "run_times": ["r²SCAN and HSE06 on the channel's crystal in our DFT code (8 atoms): 52 s on 16 vCPUs (AMD EPYC).", "melt and quench of the insulator on the channel with PET-MAD, 10 runs (245 atoms): 967 to 2,155 s each on 16 vCPUs (AMD EPYC).", "r²SCAN relaxation of the stack in our DFT code, 10 runs (245 atoms): 308 to 577 s each on 16 vCPUs (AMD EPYC, Intel Xeon).", "melt, quench and vibrations of the glass with PET-MAD, on its energy's gradient, 6 runs (116 atoms): 4,211 to 4,891 s each on 4 vCPUs (AMD EPYC).", "r²SCAN relaxation of the glass in our DFT code, 6 runs (116 atoms): 177 to 601 s each on 16 vCPUs (AMD EPYC, Intel Xeon).", "levels of the glass in our DFT code, once with HSE06 and twice with dielectric-dependent PBE0, 6 runs (116 atoms): 321 to 1,067 s each on 16 vCPUs (AMD EPYC, Intel Xeon)."]}